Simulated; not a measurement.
{"subject": "2H-MoS₂ with Ta on 3.12% of the Mo sites (5.8×10²⁰ cm⁻³)", "series": ["Dopants on 3.12% of the Mo sites of 2H-MoS₂ (5.8×10²⁰ cm⁻³)", "Ta on Mo in 2H-MoS₂"], "host": {"name": "2H-MoS₂", "space_group": "P6_3/mmc", "conventional_vectors_ang": {"a": [3.173, 0.0, 0.0], "b": [-1.587, 2.748, 0.0], "c": [0.0, 0.0, 12.436]}, "about": "Its lattice was relaxed beforehand in our DFT code, with r²SCAN+rVV10. It's the bulk layered crystal, and not a monolayer. Where the cell has several layers, only one holds a dopant.", "conduction_edge_at": "0.53 of the way from Γ to K", "valence_edge_at": "Γ"}, "cell": {"about": "One neutral dopant in a periodic cell with the undoped lattice, so the dopants form an ordered array, all of them substitutional, with no pairs, clusters or compensating defects. It doesn't show whether so much can be dissolved, or how much of it would be active in a real sample. In particular, one neutral dopant can't form a negative DX centre by taking another's electron.", "formula": "Mo31S64Ta", "nearest_dopants_apart_ang": 12.4, "vectors_ang": [[0.0, 0.0, -12.436], [6.346, -10.992, 0.0], [-6.346, -10.992, 0.0]]}, "structure": {"method": "r²SCAN+rVV10 in VASP 6.6.1 (our patched build), on a k-mesh of 3×3×3, through Γ, with our own optimiser. PBEsol first relaxed 6 starts with no symmetry in a cell of 72 atoms: the dopant on its site, with its neighbours moved out or in, with a bond broken in either of two ways, and shaken. r²SCAN+rVV10 then relaxed the lowest few there, each with the symmetry that it nearly had, and the best once more with no symmetry and a bond stretched. The lowest, and up to three others that might be lower at this concentration, were then relaxed in this cell. A form with less symmetry is taken only if it's lower by about 0.03 eV. In r²SCAN+rVV10, a dopant whose valence differs from the replaced atom's began with a moment, and unless one is given lost it, or was lower without it. A hybrid's own relaxation, which wasn't run, might trap a carrier that this leaves free.", "site": "Mo site, beside 6 S", "point_group": "-6m2", "keeps_the_site's_symmetry": true, "dopant's_move_ang": 0.0, "bonds_ang": ["S 2.438", "S 2.438", "S 2.438", "S 2.438", "S 2.438", "S 2.438"], "the_replaced_atom's_bonds_ang": ["S 2.405", "S 2.405", "S 2.405", "S 2.405", "S 2.405", "S 2.405"], "atoms_near_the_dopant_ang": ["Ta 0.000 0.000 0.000", "S 0.000 1.865 1.570", "S 0.000 1.865 -1.570", "S -1.615 -0.933 1.570", "S -1.615 -0.933 -1.570", "S 1.615 -0.933 1.570", "S 1.615 -0.933 -1.570", "Mo -1.598 -2.764 0.000", "Mo 1.594 2.765 0.000", "Mo 1.598 -2.764 0.000", "Mo 3.192 -0.002 0.000", "Mo -1.594 2.765 0.000", "Mo -3.192 -0.002 0.000", "S 0.000 -3.666 1.553", "S 0.000 -3.666 -1.553", "S 3.175 1.833 1.553", "S 3.175 1.833 -1.553", "S -3.175 1.833 1.553", "S -3.175 1.833 -1.553"]}, "lattice_strain": {"method": "r²SCAN+rVV10 in VASP 6.6.1 (our patched build): the doped cell's stress, less the undoped cell's and corrected for the plane waves' cutoff and the forces left on its atoms, over the host's stiffness. This is the strain that would free the cell, to first order, averaged over the dopant's orientations. It includes the free carriers' own effect. The bands below are at the undoped lattice, and the gap's further change is the undoped host's under this strain, in r²SCAN+rVV10.", "known_error": "Against measured lattices, for 17 dopants in Si, Ge, diamond, GaAs, GaSb and two oxides, the median error in the strain over the dopants' density was 0.25 Å³, or 9%, with every sign right, which passed our check. In those oxides, Nb's in SrTiO₃ was 1% too large, and Sn's in In₂O₃ 37% too small. It has no layered host.", "mean_linear_strain_percent": -0.06, "by_axis_percent": {"across c": 0.255, "along c": -0.692}, "linear_strain_over_the_dopants'_density_ang3": -1.05, "gap's_further_change_eV": -0.042}, "bands": {"method": "Each method is a self-consistent run in VASP 6.6.1 (our patched build) on the structure above, with a Gaussian smearing of 0.08 eV and no spin–orbit coupling. Our own script unfolds its orbitals by projecting them on the host's Bloch states. A doped cell's band edge is where most of the weight of the host's edge state has gone, so the dopant's own states may lie in the gap beyond it. Where the dopant splits degenerate states, an edge or valley is the mean of those that fold onto one k-point of the cell. Changes are from the same cell with no dopant, and an edge's own shift is against the mean potential at the cores of the host's atoms beyond the dopant's neighbours. A share on an atom is that of the weight within all the atoms' spheres. Carriers count as free where over half of their orbital (or 35%, if that gives a whole number of them) lies on the host's few states nearest the edge, or nearly all on its nearest dozen, and the edge itself holds some. Two filled orbitals that share one such state evenly count as one. The plane waves reach 330 eV, with the PAW files Mo_sv, S_GW and Ta_pv. The undoped host's Fermi surface for that many carriers comes from fine k-meshes of its primitive cell, in the same method, at 0 K, and gives the rigid bands' values. The unfolded band's shift and slope at one pair of k-points then give the values with the dopant, and those with the same carriers in a uniform background in its place. Those points lie away from the array's Bragg planes, on HSE06's surface for the nearest of 0.5, 1, 2 or 3 carriers in the cell. An ordered array also slows an orbital just by mixing in the host's states that it folds nearby, as a random alloy wouldn't. So the slope is divided by that which the same mixture of up to 14 of the nearest would have in the rigid bands. The Fermi level and the edges keep the array's repulsion between those states, except among nearly level ones, whose mean is taken. The optical mass is ne²/ε₀ωp², with ωp unscreened, so a measured plasma edge lies lower by about √ε∞. It has no enhancement by phonons. None of these functionals has the carriers' dynamical screening, which narrows a real doped crystal's gap, and only the hybrid has part of their exchange. The array folds host states near the valence edge onto each other, and the dopant's self-consistent potential mixes them. The scattering potential is the root-mean-square matrix element between those that first become nearly level, about 0.48 eV from the edge and 0.57 Å⁻¹ apart, times the cell's volume. Where a second band is nearly level at the same wavevector, the mean includes the element with it too, which may be zero by symmetry. In the Born approximation the rate of scattering between them goes as its square. It isn't a mobility, and says nothing of scattering between other states. It's left out where the dopant mixes them strongly with further levels.", "known_error": "The masses missed our check against measured plasma energies: for 10 pairs of host and dopant, HSE06's median error was 32%, and the meta-GGAs' 19 to 34%. In HSE06, Mo in In₂O₃ got no mass, and counts as a miss. P in Ge was within 1%, Sn in In₂O₃ about 10% too light, C in GaAs 45% too heavy, and Nb in SrTiO₃ 65% too light. Two labs' masses for Al in ZnO themselves differ by a factor of 1.8. The rise of the absorption edge, or of the Fermi level over the valence edge, missed our check: for 10 donors in oxides and GaN, HSE06's was always above the measured one, by a median of 0.24 eV, or 82%, and the meta-GGAs' by 0.23 to 0.29 eV. It had the right order in 39 of the 41 pairs of one lab's samples that differ by over 0.05 eV. The gap's narrowing by carriers missed our check: for Si in β-Ga₂O₃ and Zn in GaAs, HSE06 gave only about 12% of that inferred from measurements, and the meta-GGAs about 5%. In our tests on F in ZnO and Al in Si, a cutoff of 620 eV with finer grids moved the meta-GGAs' change of gap, Fermi level and mass by at most 1%. For Al in 54 atoms of Si, a finer k-mesh moved HSE06's by 3%, 1% and under 1%. The array's shape matters. For 147 dopants in two shapes of cell, scaled to one concentration, r²SCAN's change of gap differed by a median of 0.012 eV (28% of it), and for one in ten by over 0.04 eV, or more than its own size. Between two shapes of cell, for 120 donors and acceptors in r²SCAN, the dopant's effect on the Fermi level differed by a median of 0.006 eV (2% of its depth), and for one in ten by over 0.04 eV (9%). Its effect on the mass differed by under 4% of the mass for nine in ten. ", "HSE06, a screened hybrid": {"k_mesh": "2×2×2, shifted off Γ", "spin": "It was run without spin.", "outcome": "Each dopant gives 1 free hole to the host's valence band, or 5.8×10²⁰ cm⁻³.", "undoped_gap_eV": 1.489, "gap_change_eV": -0.089, "conduction_edge": {"shift_eV": 0.028, "weight_kept_percent": 97, "on_the_dopant_percent": 0.3}, "valence_edge": {"shift_eV": 0.117, "weight_kept_percent": 96, "on_the_dopant_percent": 2.3}, "next_valleys": [{"band": "conduction", "at": "K", "from_the_edge_when_undoped_eV": -0.001, "change_eV": 0.011}], "free_holes": {"with_the_dopant": {"fermi_level_below_the_valence_edge_eV": 0.323, "fermi_level_below_the_conduction_edge_eV": 1.723, "optical_mass_in_electron_masses": 0.748, "unscreened_plasma_energy_eV": 1.03}, "undoped_in_a_uniform_background": {"gap_change_eV": -0.048, "fermi_level_below_the_valence_edge_eV": 0.356, "optical_mass_in_electron_masses": 0.739, "unscreened_plasma_energy_eV": 1.04}, "undoped_with_rigid_bands": {"fermi_level_below_the_valence_edge_eV": 0.343, "optical_mass_in_electron_masses": 0.764, "optical_mass_by_axis": {"across c": 0.71}, "unscreened_plasma_energy_eV": 1.02, "states_at_the_fermi_level_per_eV_cm3": 2.7e+21}}, "band_at_the_fermi_surface": {"slope_over_the_undoped_band's": 1.02, "with_only_the_seven_nearest_put_down_to_the_array": 0.99, "with_the_array's_own_slowing": 0.86, "weight_kept_percent": 83, "on_the_dopant_percent": 4.4, "mostly_in_its_shell": "d", "on_the_replaced_atom_when_undoped_percent": 2.1}, "scattering_potential_for_holes_eV_ang3": 110.0}, "r²SCAN, a meta-GGA": {"k_mesh": "4×4×4, shifted off Γ", "spin": "It was run without spin.", "outcome": "Each dopant gives 1 free hole to the host's valence band, or 5.8×10²⁰ cm⁻³.", "undoped_gap_eV": 1.03, "gap_change_eV": -0.033, "conduction_edge": {"shift_eV": 0.026, "weight_kept_percent": 97, "on_the_dopant_percent": 0.3}, "valence_edge": {"shift_eV": 0.059, "weight_kept_percent": 96, "on_the_dopant_percent": 2.1}, "next_valleys": [{"band": "conduction", "at": "K", "from_the_edge_when_undoped_eV": 0.064, "change_eV": 0.004}], "free_holes": {"with_the_dopant": {"fermi_level_below_the_valence_edge_eV": 0.294, "fermi_level_below_the_conduction_edge_eV": 1.291, "optical_mass_in_electron_masses": 0.835, "unscreened_plasma_energy_eV": 0.976}, "undoped_in_a_uniform_background": {"gap_change_eV": 0.007, "fermi_level_below_the_valence_edge_eV": 0.32, "optical_mass_in_electron_masses": 0.821, "unscreened_plasma_energy_eV": 0.984}, "undoped_with_rigid_bands": {"fermi_level_below_the_valence_edge_eV": 0.321, "optical_mass_in_electron_masses": 0.818, "optical_mass_by_axis": {"across c": 0.758}, "unscreened_plasma_energy_eV": 0.985, "states_at_the_fermi_level_per_eV_cm3": 2.9e+21}, "rigid_bands'_change_with_spin_orbit_coupling": {"fermi_level's_depth_eV": 0.0, "optical_mass_percent": 0}}, "band_at_the_fermi_surface": {"slope_over_the_undoped_band's": 0.98, "with_only_the_seven_nearest_put_down_to_the_array": 0.96, "with_the_array's_own_slowing": 0.85, "weight_kept_percent": 85, "on_the_dopant_percent": 4.1, "mostly_in_its_shell": "d", "on_the_replaced_atom_when_undoped_percent": 2.1}, "scattering_potential_for_holes_eV_ang3": 86.0}, "TASK, a meta-GGA made for band gaps": {"k_mesh": "4×4×4, shifted off Γ", "spin": "It was run without spin.", "outcome": "Each dopant gives 1 free hole to the host's valence band, or 5.8×10²⁰ cm⁻³.", "undoped_gap_eV": 1.225, "gap_change_eV": -0.045, "conduction_edge": {"shift_eV": 0.023, "weight_kept_percent": 96, "on_the_dopant_percent": 0.2}, "valence_edge": {"shift_eV": 0.067, "weight_kept_percent": 96, "on_the_dopant_percent": 2.2}, "next_valleys": [{"band": "conduction", "at": "K", "from_the_edge_when_undoped_eV": -0.072, "change_eV": 0.014}], "free_holes": {"with_the_dopant": {"fermi_level_below_the_valence_edge_eV": 0.305, "fermi_level_below_the_conduction_edge_eV": 1.486, "optical_mass_in_electron_masses": 0.799, "unscreened_plasma_energy_eV": 0.997}, "undoped_in_a_uniform_background": {"gap_change_eV": 0.005, "fermi_level_below_the_valence_edge_eV": 0.334, "optical_mass_in_electron_masses": 0.787, "unscreened_plasma_energy_eV": 1.0}, "undoped_with_rigid_bands": {"fermi_level_below_the_valence_edge_eV": 0.335, "optical_mass_in_electron_masses": 0.785, "optical_mass_by_axis": {"across c": 0.726, "along c": 0.936}, "unscreened_plasma_energy_eV": 1.01, "states_at_the_fermi_level_per_eV_cm3": 2.8e+21}}, "band_at_the_fermi_surface": {"slope_over_the_undoped_band's": 0.98, "with_only_the_seven_nearest_put_down_to_the_array": 0.96, "with_the_array's_own_slowing": 0.84, "weight_kept_percent": 83, "on_the_dopant_percent": 4.3, "mostly_in_its_shell": "d", "on_the_replaced_atom_when_undoped_percent": 2.1}, "scattering_potential_for_holes_eV_ang3": 96.0, "notes": ["In this method the undoped conduction band has another state 0.07 eV further into the gap than the edge that is followed, and so a narrower gap than is given."]}, "LAK, a meta-GGA made for gaps and bonding": {"k_mesh": "4×4×4, shifted off Γ", "spin": "It was run without spin.", "outcome": "Each dopant gives 1 free hole to the host's valence band, or 5.8×10²⁰ cm⁻³.", "undoped_gap_eV": 1.08, "gap_change_eV": -0.038, "conduction_edge": {"shift_eV": 0.027, "weight_kept_percent": 97, "on_the_dopant_percent": 0.3}, "valence_edge": {"shift_eV": 0.064, "weight_kept_percent": 96, "on_the_dopant_percent": 2.1}, "next_valleys": [{"band": "conduction", "at": "K", "from_the_edge_when_undoped_eV": 0.038, "change_eV": 0.006}], "free_holes": {"with_the_dopant": {"fermi_level_below_the_valence_edge_eV": 0.296, "fermi_level_below_the_conduction_edge_eV": 1.338, "optical_mass_in_electron_masses": 0.828, "unscreened_plasma_energy_eV": 0.98}, "undoped_in_a_uniform_background": {"gap_change_eV": 0.003, "fermi_level_below_the_valence_edge_eV": 0.323, "optical_mass_in_electron_masses": 0.812, "unscreened_plasma_energy_eV": 0.99}, "undoped_with_rigid_bands": {"fermi_level_below_the_valence_edge_eV": 0.324, "optical_mass_in_electron_masses": 0.81, "optical_mass_by_axis": {"across c": 0.758, "along c": 0.939}, "unscreened_plasma_energy_eV": 0.99, "states_at_the_fermi_level_per_eV_cm3": 2.9e+21}}, "band_at_the_fermi_surface": {"slope_over_the_undoped_band's": 0.98, "with_only_the_seven_nearest_put_down_to_the_array": 0.95, "with_the_array's_own_slowing": 0.84, "weight_kept_percent": 84, "on_the_dopant_percent": 4.1, "mostly_in_its_shell": "d", "on_the_replaced_atom_when_undoped_percent": 2.1}, "scattering_potential_for_holes_eV_ang3": 90.0}}, "run_times": ["PBEsol relaxation of a doped cell in VASP, 6 runs (72 atoms): 483 to 1,086 s each on 16 vCPUs (AMD EPYC).", "r²SCAN+rVV10 relaxation of a doped cell in VASP, 3 runs (72 to 96 atoms): 1,037 to 3,780 s each on 32 vCPUs (AMD EPYC).", "r²SCAN bands of the doped cell in VASP (96 atoms): 997 s on 32 vCPUs (AMD EPYC).", "r²SCAN+rVV10 stress of the doped cell in VASP (96 atoms): 1,309 s on 32 vCPUs (Intel Xeon).", "r²SCAN+rVV10 stress of the undoped cell in VASP (96 atoms): 2,568 s on 32 vCPUs (Intel Xeon).", "r²SCAN bands of the undoped cell in VASP (96 atoms): 1,578 s on 32 vCPUs (AMD EPYC).", "r²SCAN bands of the undoped cell with carriers in a uniform background in VASP (96 atoms): 1,029 s on 32 vCPUs (AMD EPYC).", "TASK bands of the doped cell in VASP (96 atoms): 1,016 s on 32 vCPUs (Intel Xeon).", "TASK bands of the undoped cell in VASP (96 atoms): 1,169 s on 32 vCPUs (AMD EPYC).", "TASK bands of the undoped cell with carriers in a uniform background in VASP (96 atoms): 1,034 s on 32 vCPUs (AMD EPYC).", "LAK bands of the doped cell in VASP (96 atoms): 1,097 s on 32 vCPUs (Intel Xeon).", "LAK bands of the undoped cell in VASP (96 atoms): 840 s on 32 vCPUs (AMD EPYC).", "LAK bands of the undoped cell with carriers in a uniform background in VASP (96 atoms): 1,110 s on 32 vCPUs (AMD EPYC).", "HSE06 bands of the doped cell in VASP (96 atoms): 10,256 s on 32 vCPUs (AMD EPYC).", "HSE06 bands of the undoped cell in VASP (96 atoms): 19,301 s on 32 vCPUs (Intel Xeon).", "HSE06 bands of the undoped cell with carriers in a uniform background in VASP (96 atoms): 12,274 s on 32 vCPUs (AMD EPYC)."]}